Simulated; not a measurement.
{"material": "amorphous Si₇₇P₂₃ oxide", "nominal_atomic_percent": {"O": 67.9, "P": 7.38, "Si": 24.72}, "how_its_cells_were_made": "The learned potential PET-MAD-S 1.6 cooled 6 melts of about 102 atoms (starting temperature 4200 to 4500 K) at 92 to 99 K/ps, with its pressure corrected to DFT's, to 45% of their starting temperature, and then to 300 K in a few ps. VASP, in r²SCAN+rVV10 without spin, then relaxed each glass's atoms and volume at 0 K. Springs kept the hot anions from pairing. So fast a quench leaves more disorder than a real glass has, and the composition may really crystallise or unmix.", "cell": "Number 4 of 6. One cell's values scatter about the glass's.", "atoms_in_the_cell": {"O": 70, "P": 8, "Si": 25}, "structure": {"method": "A learned potential's quench, last relaxed in r²SCAN+rVV10 by our DFT code.", "cubic_cell_side_angstrom": 11.095, "positions_angstrom": {"O": [[9.05, 7.9, 8.14], [2.16, 10.61, 9.18], [8.61, 10.52, 2.42], [8.11, 10.24, 8.81], [8.01, 1.38, 10.63], [8.51, 1.83, 3.79], [10.35, 0.17, 4.22], [6.44, 0.8, 8.9], [2.83, 11.02, 6.48], [1.53, 1.18, 4.84], [6.58, 7.88, 9.02], [6.93, 8.42, 1.86], [0.62, 0.75, 10.84], [5.78, 0.92, 6.51], [10.7, 6.89, 0.0], [4.22, 7.34, 9.72], [3.78, 2.18, 1.92], [5.36, 1.99, 11.01], [5.67, 9.65, 3.51], [11.06, 7.16, 6.46], [5.19, 6.17, 7.69], [0.81, 2.07, 8.65], [5.61, 3.59, 6.77], [9.19, 6.79, 2.1], [2.15, 6.16, 0.31], [5.39, 7.11, 3.41], [7.55, 8.23, 4.25], [8.41, 4.01, 6.26], [3.67, 3.9, 11.09], [6.53, 5.69, 5.57], [0.33, 2.22, 2.86], [6.06, 5.62, 9.93], [10.36, 2.87, 10.49], [7.54, 4.18, 3.65], [9.02, 5.98, 4.64], [9.51, 9.08, 5.88], [6.85, 2.06, 1.93], [10.41, 4.07, 7.91], [1.53, 4.41, 9.57], [5.93, 2.34, 4.37], [3.73, 0.12, 4.18], [1.22, 10.78, 2.65], [7.84, 10.74, 4.93], [1.45, 3.93, 1.3], [4.22, 9.02, 5.53], [11.08, 7.23, 3.89], [3.66, 2.17, 5.58], [2.72, 8.63, 7.65], [7.05, 8.94, 6.75], [9.92, 0.65, 9.22], [0.18, 9.35, 7.92], [7.49, 4.02, 0.14], [4.11, 1.57, 8.28], [1.18, 8.39, 1.41], [4.85, 10.23, 7.91], [1.82, 6.29, 5.26], [1.69, 4.07, 6.88], [10.72, 4.78, 2.97], [6.67, 10.76, 0.73], [2.72, 10.35, 0.62], [1.45, 8.17, 9.88], [3.88, 5.0, 5.64], [3.19, 9.03, 2.9], [8.25, 6.39, 10.68], [8.37, 2.15, 8.05], [1.43, 8.81, 5.14], [8.06, 4.74, 8.8], [8.83, 8.84, 0.38], [1.86, 3.99, 4.11], [2.99, 1.63, 10.64]], "P": [[5.42, 6.82, 9.11], [6.32, 8.22, 3.27], [2.94, 0.85, 5.28], [0.84, 7.47, 5.18], [7.53, 5.07, 10.24], [3.97, 2.42, 0.48], [10.89, 1.66, 9.84], [5.24, 0.68, 8.0]], "Si": [[8.84, 3.67, 7.79], [8.81, 0.27, 3.8], [7.68, 8.8, 8.25], [0.56, 0.81, 3.56], [0.86, 3.69, 8.26], [9.24, 7.25, 0.55], [7.78, 9.72, 1.29], [9.98, 6.15, 3.36], [1.14, 7.39, 0.13], [7.96, 9.24, 5.47], [0.87, 3.75, 2.8], [5.28, 5.15, 6.42], [3.68, 9.65, 6.91], [8.2, 0.83, 9.09], [7.87, 4.94, 5.05], [4.14, 9.62, 4.03], [10.23, 8.4, 7.15], [2.06, 9.63, 1.91], [6.74, 1.32, 0.51], [2.15, 4.57, 11.08], [2.16, 0.27, 10.6], [2.28, 4.74, 5.5], [1.6, 9.18, 8.68], [5.31, 2.32, 5.83], [7.18, 2.63, 3.37]]}}, "density": {"method": "The volume that VASP's r²SCAN+rVV10 gave after the learned potential's quench.", "known_error": "It was 4% from the measured density (root mean square) in 45 oxide glasses and dense films.", "g_per_cm3": 2.52}, "thermal_conductivity": {"method": "Calculated by the harmonic theory of Allen and Feldman, in r²SCAN+rVV10 without spin, by our plane-wave PAW DFT code. That relaxed the cell's atoms again at its volume, to 0.003 eV/Å, and found its force constants by perturbation theory, at 500 eV and Γ. They were interpolated to 4×4×4 wavevectors, with the long-ranged forces of the Born charges. A mode's diffusivity sums its couplings to the others by the heat flux, and we gave that sum's delta function a Gaussian's standard deviation of 1.5 meV, which is four spacings of the lower half of the modes. The modes have Bose–Einstein statistics, and the structure is frozen at every temperature. Anharmonicity, the long free paths of sound waves, any electrons' heat and a film's interfaces are left out.", "known_error": "It usually reads low, and it failed its check on films. For about 55 bulk oxide glasses at room temperature, it gave a median 0.8 of the measured value, and 0.65 to 1.1 for eight in ten. About a quarter of those were measured as diffusivities, which we multiplied by our own heat capacities. For 19 oxide and nitride films the median was 0.8 too, but that range was 0.5 to 1.6, and it predicted the changes between one laboratory's films no better than assuming none. In–Zn and In–Ga–Zn oxides read 0.45 to 0.75, and no oxide of Hf or Zr could be checked. Other temperatures are nearly unchecked, and the cold values can be much lower still, as Si₃N₄'s was at 100 K.", "at_300_k_w_per_m_k": 0.93, "along_x_y_and_z_at_300_k_w_per_m_k": [0.999, 0.83, 0.961], "by_temperature_w_per_m_k": {"100 K": 0.446, "150 K": 0.63, "200 K": 0.761, "250 K": 0.857, "300 K": 0.93, "400 K": 1.03, "500 K": 1.09, "600 K": 1.14}}, "dielectric_response": {"method": "Perturbation theory in r²SCAN+rVV10 by our DFT code, on a shifted 2×2×2 mesh, with the ions' part from the harmonic modes at Γ. One soft mode can dominate that part in a cell.", "known_error": "These weren't themselves checked against measurements. In 356 oxide cells both constants were a median 2% above those of a method in VASP, whose static constant erred by about 25% against measured oxides. That one was 1.6 to 1.8 times too high for five of nine films with much La or Zr, and only 0.4 to 0.6 of the four highest measured constants, those of Nb₂O₅, SrTa₂O₆, LaLuO₃ and a bismuth borate.", "electronic_dielectric_constant": 2.32, "static_dielectric_constant": 4.43, "mean_born_charges_e": {"O": -1.59, "P": 3.4, "Si": 3.38}}, "run_times": ["r²SCAN+rVV10 relaxation, perturbation theory with a field and Allen–Feldman sums in our DFT code (103 atoms): 384 s on 16 vCPUs (AMD EPYC)."]}